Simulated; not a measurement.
{"material": "amorphous SiO₂/largely crystalline HfO₂ with an oxide layer of 50% Li and 50% Mg", "family": "dipole layers between amorphous silica and largely crystalline hafnia", "design": {"dopant": "Li", "codopant": "Mg", "share": 50}, "added_cations_1e14_per_cm2": {"Li": 3.63, "Mg": 3.63}, "method": "Learned potentials made this structure. NEP89 quenched the two films, and PET-MAD relaxed them, and then, with every mass set to 25 u, melted the middle of the stack at 5000 K, held it at 3200 K for 4.5 ps, cooled it to 1400 K in 9 ps and then to 100 K, and relaxed it. r²SCAN at 500 eV (PAW, Γ point, dipole correction) then relaxed it for up to 12 steps, towards 0.12 eV/Å. Atoms tagged 0 stayed where the potentials put them, and those tagged 2 moved as one body. The undoped stacks' and crystalline oxides' values were calculated beforehand in the DFT code, with the same PAW files. A threshold shift is the vacuum step of a blank, which is the same stack with a layer of HfO₂, less this stack's.", "check_against_measurements": "This method missed its check: for six elements, differences between mean shifts were 0.32 V off, where 0.25 was allowed and predicting no change gives 0.44. That supports a large change's direction, and not its size. The other quantities are unchecked. No measured shift was compared for Li.", "limits": "There is no silicon channel, gate metal or fixed charge, and the layer was put at the interface by hand. The potentials have no explicit long-range electrostatics. PET-MAD's energies favour large dipoles more than r²SCAN's do, so it probably exaggerates differences between layers. The slab's free faces can set its gap. The melt's height is fixed by an assumed volume for each oxide, which the added thickness mostly repeats.", "note": "This is one small glass. Its step scatters from glass to glass by 0.6 to 1.2 V, depending on the layer, so only the mean of many is a prediction. A state's shares are as the DFT code divides it among the atoms, and another division would give other shares.", "zero_of_the_shifts": "The blank only adds HfO₂ to HfO₂, which should shift nothing, yet its vacuum step lies 0.26 ± 0.05 V from that of the stack with no layer, for an unknown cause. So the zero of these shifts is unsure by about that much, and those from the blank were mostly more negative than the measured ones.", "threshold_shift_of_all_cells_V": {"mean": -0.678, "standard_error": 0.085, "cells": 128, "mean_from_the_stack_with_no_layer": -0.414}, "r2SCAN": {"vacuum_step_hafnia_less_silica_eV": -1.639, "slab_gap_eV": 4.012, "highest_filled_state_shares": {"O": 0.95, "Si": 0.04, "Hf": 0.0, "Li": 0.0, "Mg": 0.01}, "lowest_empty_state_shares": {"O": 0.4, "Si": 0.0, "Hf": 0.59, "Li": 0.0, "Mg": 0.0}, "threshold_shift_V": -0.747, "largest_force_left_eV_per_angstrom": 0.095, "dopants": {"Li": {"effective_coordination_number": 3.37, "oxygen_bond_angstrom": 2.003, "share_of_its_oxygens_on_Si": 0.5, "share_of_its_oxygens_on_Hf": 0.86}, "Mg": {"effective_coordination_number": 3.6, "oxygen_bond_angstrom": 1.976, "share_of_its_oxygens_on_Si": 0.82, "share_of_its_oxygens_on_Hf": 0.18}}, "Si_O_Si_bridges": 39, "oxygens_on_one_Si": 18, "O_O_bonds": 0}, "structure_from_the_learned_potentials": {"cell_angstrom": [10.5, 10.5, 28.0], "elements": "O Si Si Si O O O Si O O O Si Si O Si O Si Si Si O Si O O Si O O O Si Si O O O O O Si O O Si O O Si O O O O Si O O Si O O O O Si O Si O O O Si Si O O Si O O O O O O O O Hf O O Hf O O O O Hf O O Hf Hf O Hf O O O Hf O Hf O O O O O Hf O Hf O O O Hf O O Hf O O Hf Hf O O Hf O O O O Hf Hf O O O O Hf O Hf O O Hf O O O Hf O O O Hf O Hf O O Hf O O O Li Mg Li Mg Li Li O O Mg Mg O", "tags": "11100011111001000110111001011001110001011000001100101011000001110010000121212211121221122211111221212111221211112122221122111122221211222222112111111111111111", "positions_angstrom": [[10.306, 4.45, 10.222], [0.133, 5.415, 11.531], [6.369, 7.42, 9.337], [1.159, 3.825, 6.145], [6.919, 7.622, 6.161], [6.469, 1.469, 6.382], [7.695, 5.729, 13.698], [9.225, 5.402, 14.127], [6.697, 8.17, 12.425], [6.718, 0.387, 13.05], [5.359, 8.442, 10.038], [8.874, 3.632, 6.47], [10.361, 4.846, 8.646], [1.898, 10.254, 13.571], [3.841, 4.795, 5.949], [1.033, 4.197, 7.732], [7.846, 0.888, 7.06], [8.2, 0.821, 10.196], [4.504, 9.821, 10.218], [4.77, 3.497, 5.55], [4.725, 3.29, 14.038], [9.794, 1.052, 10.038], [9.846, 6.83, 11.502], [8.081, 8.376, 7.044], [1.217, 0.791, 8.382], [9.365, 5.575, 18.141], [1.856, 8.238, 7.563], [2.892, 5.326, 12.89], [0.439, 0.02, 9.579], [8.982, 2.022, 6.764], [10.392, 9.069, 9.014], [4.9, 2.035, 15.033], [6.749, 6.262, 10.404], [5.675, 2.877, 12.697], [2.26, 1.358, 7.279], [3.602, 4.779, 7.548], [3.718, 9.927, 8.772], [7.489, 9.564, 12.488], [2.317, 4.683, 5.356], [7.662, 2.009, 11.193], [2.324, 0.037, 12.002], [7.567, 8.204, 8.604], [1.594, 2.268, 6.13], [10.159, 4.002, 5.519], [4.715, 6.122, 5.627], [6.066, 3.047, 6.433], [8.013, 2.524, 13.892], [5.287, 0.676, 10.457], [0.318, 7.854, 8.038], [0.245, 6.421, 8.812], [1.067, 10.028, 11.019], [8.157, 9.908, 6.503], [2.67, 1.531, 11.705], [4.162, 3.597, 8.49], [7.997, 9.899, 10.96], [7.084, 1.942, 12.723], [7.372, 3.883, 5.909], [3.384, 2.216, 8.091], [7.768, 0.681, 8.645], [3.17, 9.232, 7.396], [5.41, 7.195, 6.637], [4.215, 3.89, 10.068], [9.787, 6.821, 14.751], [1.114, 0.049, 14.982], [5.585, 6.609, 8.152], [2.811, 0.039, 6.503], [3.512, 9.504, 11.507], [9.612, 7.793, 6.917], [8.996, 4.578, 7.793], [4.389, 8.449, 6.705], [5.712, 3.369, 8.005], [4.291, 6.085, 12.49], [4.19, 10.486, 22.215], [2.034, 0.202, 16.337], [5.662, 10.487, 20.83], [1.303, 0.088, 18.17], [2.898, 8.744, 22.587], [8.183, 6.985, 20.636], [2.264, 5.916, 14.26], [2.196, 3.907, 16.635], [0.418, 4.86, 17.105], [8.186, 3.486, 20.637], [6.928, 8.719, 19.043], [4.19, 3.486, 22.218], [6.774, 5.239, 21.121], [4.408, 7.327, 15.433], [8.168, 3.617, 18.506], [5.658, 6.988, 20.828], [0.091, 1.736, 22.638], [0.091, 8.738, 22.64], [9.082, 2.341, 15.583], [9.878, 3.089, 17.505], [3.458, 5.582, 15.893], [7.234, 1.766, 18.885], [1.556, 5.134, 18.972], [2.937, 10.487, 20.629], [5.338, 8.735, 22.643], [1.539, 8.728, 18.968], [9.442, 3.486, 22.218], [4.117, 8.326, 18.103], [1.524, 5.241, 21.116], [7.254, 3.384, 16.692], [6.999, 5.169, 19.071], [1.689, 6.578, 16.761], [1.528, 1.738, 21.114], [0.406, 6.99, 20.825], [1.853, 1.847, 18.954], [6.778, 1.736, 21.123], [0.125, 1.337, 14.93], [4.603, 2.477, 17.986], [5.929, 1.763, 16.734], [8.851, 8.535, 15.193], [5.662, 3.488, 20.831], [9.921, 0.285, 18.203], [1.526, 8.739, 21.113], [0.411, 10.488, 20.824], [0.089, 5.238, 22.64], [5.336, 5.238, 22.644], [6.647, 6.666, 17.018], [3.047, 3.527, 18.468], [9.44, 6.987, 22.217], [8.188, 10.48, 20.637], [8.658, 8.546, 17.251], [5.84, 10.334, 17.352], [5.032, 4.6, 14.98], [8.006, 10.374, 18.257], [2.935, 3.489, 20.633], [9.445, 10.484, 22.217], [8.149, 5.239, 22.591], [8.151, 1.739, 22.592], [7.934, 6.952, 18.474], [2.895, 5.243, 22.587], [6.805, 8.563, 15.064], [3.918, 5.449, 17.894], [6.776, 8.737, 21.121], [2.931, 6.996, 20.631], [0.41, 3.489, 20.825], [2.899, 1.74, 22.586], [4.187, 6.989, 22.216], [5.339, 1.736, 22.643], [2.691, 7.061, 18.521], [1.773, 5.438, 11.711], [8.149, 8.736, 22.594], [5.628, 8.328, 16.707], [10.043, 4.72, 12.891], [9.619, 4.424, 15.395], [7.963, 0.853, 16.384], [1.128, 7.417, 15.057], [7.919, 6.684, 11.915], [10.175, 8.705, 11.741], [5.578, 7.294, 13.76], [6.674, 5.065, 15.887], [4.685, 9.995, 18.999], [3.36, 3.754, 13.243], [8.884, 9.313, 13.296], [4.328, 2.196, 11.15], [5.074, 5.417, 10.866], [0.261, 9.206, 15.314]]}, "structure_after_r2SCAN": {"cell_angstrom": [10.5, 10.5, 28.0], "elements": "O Si Si Si O O O Si O O O Si Si O Si O Si Si Si O Si O O Si O O O Si Si O O O O O Si O O Si O O Si O O O O Si O O Si O O O O Si O Si O O O Si Si O O Si O O O O O O O O Hf O O Hf O O O O Hf O O Hf Hf O Hf O O O Hf O Hf O O O O O Hf O Hf O O O Hf O O Hf O O Hf Hf O O Hf O O O O Hf Hf O O O O Hf O Hf O O Hf O O O Hf O O O Hf O Hf O O Hf O O O Li Mg Li Mg Li Li O O Mg Mg O", "tags": "11100011111001000110111001011001110001011000001100101011000001110010000121212211121221122211111221212111221211112122221122111122221211222222112111111111111111", "positions_angstrom": [[10.33, 4.388, 10.194], [0.211, 5.319, 11.5], [6.393, 7.392, 9.328], [1.159, 3.825, 6.145], [6.919, 7.622, 6.161], [6.469, 1.469, 6.382], [7.776, 5.534, 13.597], [9.298, 5.223, 14.051], [6.75, 8.063, 12.35], [6.768, 0.268, 13.011], [5.367, 8.39, 10.032], [8.874, 3.632, 6.47], [10.361, 4.846, 8.646], [1.965, 10.104, 13.524], [3.841, 4.795, 5.949], [1.033, 4.197, 7.732], [7.846, 0.888, 7.06], [8.234, 0.775, 10.176], [4.528, 9.773, 10.196], [4.77, 3.497, 5.55], [4.743, 3.107, 13.963], [9.822, 1.035, 10.045], [9.92, 6.73, 11.513], [8.081, 8.376, 7.044], [1.217, 0.791, 8.382], [9.42, 5.335, 18.036], [1.856, 8.238, 7.563], [2.949, 5.198, 12.811], [0.459, 0.007, 9.575], [8.982, 2.022, 6.764], [10.392, 9.069, 9.014], [4.906, 1.826, 14.929], [6.809, 6.208, 10.353], [5.705, 2.743, 12.639], [2.26, 1.358, 7.279], [3.602, 4.779, 7.548], [3.718, 9.927, 8.772], [7.541, 9.457, 12.426], [2.317, 4.683, 5.356], [7.687, 1.958, 11.159], [2.36, -0.048, 11.968], [7.567, 8.204, 8.604], [1.594, 2.268, 6.13], [10.159, 4.002, 5.519], [4.715, 6.122, 5.627], [6.066, 3.047, 6.433], [8.048, 2.402, 13.833], [5.32, 0.618, 10.449], [0.318, 7.854, 8.038], [0.245, 6.421, 8.812], [1.096, 9.976, 10.993], [8.157, 9.908, 6.503], [2.702, 1.449, 11.684], [4.162, 3.597, 8.49], [8.041, 9.841, 10.915], [7.112, 1.825, 12.674], [7.372, 3.883, 5.909], [3.384, 2.216, 8.091], [7.768, 0.681, 8.645], [3.17, 9.232, 7.396], [5.41, 7.195, 6.637], [4.224, 3.861, 10.07], [9.824, 6.642, 14.704], [1.168, -0.129, 14.921], [5.585, 6.609, 8.152], [2.811, 0.039, 6.503], [3.543, 9.426, 11.475], [9.612, 7.793, 6.917], [8.996, 4.578, 7.793], [4.389, 8.449, 6.705], [5.712, 3.369, 8.005], [4.348, 5.975, 12.446], [4.234, 10.23, 22.077], [2.097, -0.007, 16.267], [5.706, 10.231, 20.692], [1.334, -0.16, 18.078], [2.942, 8.488, 22.449], [8.227, 6.729, 20.498], [2.307, 5.759, 14.181], [2.249, 3.683, 16.502], [0.475, 4.646, 16.985], [8.23, 3.23, 20.499], [6.94, 8.458, 18.893], [4.234, 3.231, 22.08], [6.818, 4.983, 20.983], [4.455, 7.129, 15.361], [8.221, 3.388, 18.379], [5.702, 6.732, 20.69], [0.135, 1.48, 22.5], [0.135, 8.482, 22.502], [9.13, 2.138, 15.5], [9.937, 2.862, 17.389], [3.514, 5.377, 15.793], [7.276, 1.529, 18.754], [1.592, 4.88, 18.844], [2.981, 10.232, 20.491], [5.382, 8.479, 22.505], [1.551, 8.469, 18.847], [9.486, 3.23, 22.08], [4.146, 8.117, 17.992], [1.568, 4.985, 20.978], [7.312, 3.146, 16.576], [7.045, 4.927, 18.938], [1.735, 6.365, 16.655], [1.572, 1.483, 20.976], [0.45, 6.734, 20.687], [1.892, 1.606, 18.829], [6.822, 1.481, 20.985], [0.186, 1.159, 14.853], [4.651, 2.246, 17.863], [5.974, 1.538, 16.611], [8.893, 8.363, 15.101], [5.706, 3.232, 20.693], [9.96, 0.062, 18.071], [1.57, 8.483, 20.975], [0.455, 10.232, 20.686], [0.133, 4.982, 22.502], [5.38, 4.982, 22.506], [6.73, 6.412, 16.869], [3.084, 3.281, 18.33], [9.484, 6.731, 22.079], [8.232, 10.225, 20.499], [8.706, 8.317, 17.151], [5.891, 10.114, 17.232], [5.086, 4.389, 14.912], [8.045, 10.141, 18.135], [2.979, 3.233, 20.496], [9.489, 10.229, 22.079], [8.193, 4.983, 22.453], [8.195, 1.483, 22.454], [7.995, 6.7, 18.342], [2.939, 4.987, 22.449], [6.84, 8.384, 14.979], [3.963, 5.22, 17.79], [6.82, 8.481, 20.983], [2.975, 6.74, 20.493], [0.454, 3.233, 20.687], [2.943, 1.484, 22.448], [4.231, 6.733, 22.078], [5.383, 1.481, 22.505], [2.739, 6.833, 18.401], [1.853, 5.35, 11.619], [8.193, 8.48, 22.456], [5.704, 8.091, 16.637], [10.171, 4.57, 12.844], [9.659, 4.228, 15.308], [8.019, 0.622, 16.256], [1.175, 7.232, 14.971], [7.984, 6.573, 11.873], [10.241, 8.614, 11.688], [5.566, 7.244, 13.666], [6.778, 4.841, 15.701], [4.741, 9.774, 18.861], [3.404, 3.623, 13.158], [8.935, 9.169, 13.222], [4.338, 2.139, 11.095], [5.138, 5.367, 10.809], [0.304, 9.029, 15.23]]}, "run_times": ["melt and quench of 2 cells with the learned potential PET-MAD, 64 runs (158 atoms): 2,810 to 4,881 s each on 4 vCPUs (AMD EPYC, Intel Xeon).", "r²SCAN relaxation, 128 runs (158 atoms): 86 to 916 s each on 16 vCPUs (AMD EPYC, Intel Xeon).", "HSE06 single point, 4 runs (158 atoms): 367 to 1,049 s each on 16 vCPUs (AMD EPYC, Intel Xeon)."]}